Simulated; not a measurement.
{"formula": "U2CoC2H", "space_group": "Immm", "property": "plasma frequency and Fermi velocity", "method": {"name": "r²SCAN", "program": "The DFT code and BoltzTraP2 26.3.1", "known_error": "In our tests on 28 metals, its plasma frequencies missed the measured ones by 13% in the median and were mostly too high, most of all in the magnets Fe and FeSn, at 1.7 and 2.6 times the measured."}, "notes": ["BoltzTraP2 interpolated the bands from 3056 irreducible k-points. The sums over the Fermi surface are at 300 K, without spin–orbit coupling. The plasma frequency is Drude's, unscreened. All electrons are taken to have one mean free path λ, which isn't calculated. Correlations that make electrons heavier are left out.", "In reality an actinide's 5f bands are much changed by spin–orbit coupling and by correlation, which are left out, so these figures are only a rough guide wherever those bands reach the Fermi level.", "These are the figures of the magnetic order that is given, and can change much with that order.", "The remaining notes are on the crystal's structure and ground state.", "A partly filled 5f shell has several states in r²SCAN, and a calculation can end in one that is up to 0.1 eV per atom above the lowest, with another gap and another ranking of the magnetic orders. In our tests, r²SCAN's volumes for metals with moments on uranium ran from 4% too small to 7% too large.", "DFT can miss strong correlation in the 5f bands of uranium, so the real states at the Fermi level may be quite different.", "r²SCAN can give a metal moments that are too large, or that the real one lacks, and can choose the wrong order."], "caution": "The crystal's structure or ground state is in some doubt; see the notes after the results.", "values": {"plasma_frequency_eV": 2.81, "rms_fermi_velocity_1e5_m_per_s": 2.16, "resistivity_times_mean_free_path_1e-16_ohm_m2": 17.8, "lowest_plasma_frequency_eV": 1.47, "highest_plasma_frequency_eV": 3.69, "resistivity_times_mean_free_path_along_best_axis_1e-16_ohm_m2": 11.3, "resistivity_times_mean_free_path_along_worst_axis_1e-16_ohm_m2": 55.8, "spin_polarisation_of_current_percent": -51}, "structure": {"cell": {"a": 3.517, "b": 3.587, "c": 11.907}, "sites": [["U", "4i", 0, 0, 0.3562], ["Co", "2a", 0, 0, 0], ["C", "4i", 0, 0, 0.1649], ["H", "2d", 0.5, 0, 0.5]], "relaxed_in": "r²SCAN", "starting_structure": "a calculated one, made by putting other elements into a structure from the Materials Project or the Crystallography Open Database and relaxing it with the learned potential PET-OMat"}, "ground_state": {"method": "r²SCAN", "program": "dft", "energy_above_hull_meV_per_atom": 0, "magnetic_order": "ferrimagnetic"}, "notes_on_the_results": {"notes": ["The plasma frequency is 3.69 eV along b, 2.83 along a and 1.47 along c, with a root mean square of 2.81.", "The resistivity times λ is 11.3 × 10⁻¹⁶ Ω m² along b, 16.1 along a and 55.8 along c, with a harmonic mean of 17.8.", "The mean plasma frequency is 1.39 eV for the majority spin and 2.45 eV for the minority spin, which add in squares. In these sums the two spins have 0.68 and 0.13 states per eV and atom, with root-mean-square velocities of 1.16 and 4.69 × 10⁵ m/s. With one relaxation time, the current's spin polarisation is 51%, in favour of the minority spin.", "The remaining notes are on the crystal's structure and ground state.", "The ground state's moments on uranium are the spins alone, without the orbital moments that spin–orbit coupling brings. The real moments on uranium, and their order, may be quite different, and in many such metals they vanish.", "Spin–orbit coupling takes the ground state's density of states at the Fermi level from 0.79 to 0.97 per eV per atom. So large a change may come from a sharp peak, and is then unreliable."]}, "run_times": {"this_property": ["r²SCAN single point with band energies, 10 runs (6 atoms, 1,176 k-points, spin-polarised): from 10 s (bands at 320 k-points) to 54 s (bands at 565 k-points) on 16 vCPUs, summing to 3.6 min.", "BoltzTraP2, band interpolation and Boltzmann transport, 4 runs (6 atoms, 9 bands): from 8 s (166 irreducible k-points) to 67 s (3,056 irreducible k-points) on 4 vCPUs (Intel Xeon), summing to 93 s.", "Together these used 63 vCPU-minutes."]}}